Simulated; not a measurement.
{"series": "Ions by the loss of X from Si(NMe2)X3, in the gas", "what_changes": "the ligand X", "about": "These values are gathered from the members' own records, and the series may have further members that aren't given here. A pair of members is compared in the methods that have both. The methods disagree on it if two put it in opposite orders, each by more than any stated margin, and it's otherwise too close to tell if one is within that margin. Signs are counted likewise. A percentage is null where the mean size is within the margin. Agreement between methods doesn't show that they're right.", "quantities": [{"quantity": "the threshold at 0 K of dissociative attachment, with the electron on what is lost, in eV", "methods_and_checks": ["A threshold is the least energy that an electron has to bring for the parts at rest, with no barrier or resonance calculated, and a negative one means that the step gives out energy. Single points in PySCF, in a triple-zeta basis with diffuse functions (quadruple zeta for CCSD(T)), on ωB97X-D3(BJ) structures, with a shared spin–orbit shift and, unless the value is vertical, zero-point energy. A member may never have been made. Each ion has the lowest form that any start reached. Other isomers weren't searched for, and may lie lower. Thresholds of attachment aren't checked against measurements."], "members": [{"member": "e⁻ + SiH3(NMe2) → SiH2(NMe2) + H⁻ (X = H)", "ωB97M-V": 3.02, "PBE0-D3(BJ)": 2.97, "r²SCAN-D4": 2.88, "B2GP-PLYP-D3(BJ)": 3.17, "CCSD(T)": 3.06}, {"member": "e⁻ + SiMe3(NMe2) → SiMe2(NMe2) + CH3⁻ (X = Me)", "ωB97M-V": 3.89, "PBE0-D3(BJ)": 3.77, "r²SCAN-D4": 3.65, "B2GP-PLYP-D3(BJ)": 3.82, "CCSD(T)": 3.8}, {"member": "e⁻ + SiF3(NMe2) → SiF2(NMe2) + F⁻ (X = F)", "ωB97M-V": 3.66, "PBE0-D3(BJ)": 3.48, "r²SCAN-D4": 3.5, "B2GP-PLYP-D3(BJ)": 3.55, "CCSD(T)": 3.7}, {"member": "e⁻ + SiCl3(NMe2) → SiCl2(NMe2) + Cl⁻ (X = Cl)", "ωB97M-V": 1.22, "PBE0-D3(BJ)": 1.09, "r²SCAN-D4": 1.01, "B2GP-PLYP-D3(BJ)": 1.15, "CCSD(T)": 1.22}, {"member": "e⁻ + Si(NMe2)(OMe)3 → Si(NMe2)(OMe)2 + OCH3⁻ (X = OMe, methoxo)", "ωB97M-V": 3.83, "PBE0-D3(BJ)": 3.57, "r²SCAN-D4": 3.49, "B2GP-PLYP-D3(BJ)": 3.74}], "agreement": {"margin": 0.05, "all methods": {"on_each_member's_sign": {"agree": 5, "disagree": 0}, "on_each_pair's_order": {"agree": 9, "disagree": 0, "too_close_to_tell": 1}}, "PBE0-D3(BJ) against ωB97M-V": {"on_each_member's_sign": {"agree": 5, "disagree": 0}, "on_each_pair's_order": {"agree": 10, "disagree": 0}, "mean_difference": -0.148, "mean_absolute_difference_as_percent_of_the_mean_size": 4.7, "mean_absolute_difference_in_changes_between_members_as_percent_of_their_mean_size": 7.8}, "r²SCAN-D4 against ωB97M-V": {"on_each_member's_sign": {"agree": 5, "disagree": 0}, "on_each_pair's_order": {"agree": 9, "disagree": 0, "too_close_to_tell": 1}, "mean_difference": -0.218, "mean_absolute_difference_as_percent_of_the_mean_size": 7.0, "mean_absolute_difference_in_changes_between_members_as_percent_of_their_mean_size": 7.8}, "B2GP-PLYP-D3(BJ) against ωB97M-V": {"on_each_member's_sign": {"agree": 5, "disagree": 0}, "on_each_pair's_order": {"agree": 10, "disagree": 0}, "mean_difference": -0.038, "mean_absolute_difference_as_percent_of_the_mean_size": 3.1, "mean_absolute_difference_in_changes_between_members_as_percent_of_their_mean_size": 8.8}, "CCSD(T) against ωB97M-V": {"on_each_member's_sign": {"agree": 4, "disagree": 0}, "on_each_pair's_order": {"agree": 6, "disagree": 0}, "mean_difference": -0.0025, "mean_absolute_difference_as_percent_of_the_mean_size": 1.4, "mean_absolute_difference_in_changes_between_members_as_percent_of_their_mean_size": 5.0}}}, {"quantity": "the threshold at 0 K of dissociative ionisation, in eV", "methods_and_checks": ["A threshold is the least energy that an electron has to bring for the parts at rest, with no barrier or resonance calculated, and a negative one means that the step gives out energy. Single points in PySCF, in a triple-zeta basis with diffuse functions (quadruple zeta for CCSD(T)), on ωB97X-D3(BJ) structures, with a shared spin–orbit shift and, unless the value is vertical, zero-point energy. A member may never have been made. Each ion has the lowest form that any start reached. Other isomers weren't searched for, and may lie lower. The check that follows covers only the members that are marked as within it. On 16 measured thresholds of dissociative ionisation (of halomethanes, three hydrides and three carbonyls), ωB97M-V is off by a mean of 0.25 eV (2.1%), which passes the limit of 3% that was set beforehand, as do its trends."], "members": [{"member": "e⁻ + SiH3(NMe2) → SiH2(NMe2)⁺ + H + 2 e⁻ (X = H)", "ωB97M-V": 9.98, "PBE0-D3(BJ)": 9.94, "r²SCAN-D4": 9.97, "B2GP-PLYP-D3(BJ)": 9.87, "CCSD(T)": 10.01}, {"member": "e⁻ + SiMe3(NMe2) → SiMe2(NMe2)⁺ + CH3 + 2 e⁻ (X = Me)", "ωB97M-V": 9.25, "PBE0-D3(BJ)": 9.18, "r²SCAN-D4": 9.04, "B2GP-PLYP-D3(BJ)": 9.13, "CCSD(T)": 9.29}, {"member": "e⁻ + SiF3(NMe2) → SiF2(NMe2)⁺ + F + 2 e⁻ (X = F)", "ωB97M-V": 14.0, "PBE0-D3(BJ)": 13.9, "r²SCAN-D4": 14.01, "B2GP-PLYP-D3(BJ)": 13.96, "CCSD(T)": 14.09}, {"member": "e⁻ + SiCl3(NMe2) → SiCl2(NMe2)⁺ + Cl + 2 e⁻ (X = Cl)", "ωB97M-V": 11.36, "PBE0-D3(BJ)": 11.34, "r²SCAN-D4": 11.33, "B2GP-PLYP-D3(BJ)": 11.24, "CCSD(T)": 11.34}, {"member": "e⁻ + Si(NMe2)(OMe)3 → Si(NMe2)(OMe)2⁺ + OCH3 + 2 e⁻ (X = OMe, methoxo)", "ωB97M-V": 10.8, "PBE0-D3(BJ)": 10.66, "r²SCAN-D4": 10.65, "B2GP-PLYP-D3(BJ)": 10.77}], "agreement": {"margin": 0.05, "all methods": {"on_each_member's_sign": {"agree": 5, "disagree": 0}, "on_each_pair's_order": {"agree": 10, "disagree": 0}}, "PBE0-D3(BJ) against ωB97M-V": {"on_each_member's_sign": {"agree": 5, "disagree": 0}, "on_each_pair's_order": {"agree": 10, "disagree": 0}, "mean_difference": -0.074, "mean_absolute_difference_as_percent_of_the_mean_size": 0.7, "mean_absolute_difference_in_changes_between_members_as_percent_of_their_mean_size": 2.8}, "r²SCAN-D4 against ωB97M-V": {"on_each_member's_sign": {"agree": 5, "disagree": 0}, "on_each_pair's_order": {"agree": 10, "disagree": 0}, "mean_difference": -0.078, "mean_absolute_difference_as_percent_of_the_mean_size": 0.7, "mean_absolute_difference_in_changes_between_members_as_percent_of_their_mean_size": 5.3}, "B2GP-PLYP-D3(BJ) against ωB97M-V": {"on_each_member's_sign": {"agree": 5, "disagree": 0}, "on_each_pair's_order": {"agree": 10, "disagree": 0}, "mean_difference": -0.084, "mean_absolute_difference_as_percent_of_the_mean_size": 0.8, "mean_absolute_difference_in_changes_between_members_as_percent_of_their_mean_size": 2.4}, "CCSD(T) against ωB97M-V": {"on_each_member's_sign": {"agree": 4, "disagree": 0}, "on_each_pair's_order": {"agree": 6, "disagree": 0}, "mean_difference": 0.035, "mean_absolute_difference_as_percent_of_the_mean_size": 0.4, "mean_absolute_difference_in_changes_between_members_as_percent_of_their_mean_size": 2.2}}}, {"quantity": "the threshold at 0 K of dissociative attachment, with the electron on what remains, in eV", "methods_and_checks": ["A threshold is the least energy that an electron has to bring for the parts at rest, with no barrier or resonance calculated, and a negative one means that the step gives out energy. Single points in PySCF, in a triple-zeta basis with diffuse functions (quadruple zeta for CCSD(T)), on ωB97X-D3(BJ) structures, with a shared spin–orbit shift and, unless the value is vertical, zero-point energy. A member may never have been made. Each ion has the lowest form that any start reached. Other isomers weren't searched for, and may lie lower. Thresholds of attachment aren't checked against measurements."], "members": [{"member": "e⁻ + SiH3(NMe2) → SiH2(NMe2)⁻ + H (X = H)", "ωB97M-V": 2.62, "PBE0-D3(BJ)": 2.56, "r²SCAN-D4": 2.6, "B2GP-PLYP-D3(BJ)": 2.7, "CCSD(T)": 2.66}, {"member": "e⁻ + SiMe3(NMe2) → SiMe2(NMe2)⁻ + CH3 (X = Me)", "ωB97M-V": 3.03, "PBE0-D3(BJ)": 3.0, "r²SCAN-D4": 2.86, "B2GP-PLYP-D3(BJ)": 3.02, "CCSD(T)": 2.97}, {"member": "e⁻ + SiF3(NMe2) → SiF2(NMe2)⁻ + F (X = F)", "ωB97M-V": 5.11, "PBE0-D3(BJ)": 5.06, "r²SCAN-D4": 5.24, "B2GP-PLYP-D3(BJ)": 5.25, "CCSD(T)": 5.27}, {"member": "e⁻ + SiCl3(NMe2) → SiCl2(NMe2)⁻ + Cl (X = Cl)", "ωB97M-V": 2.42, "PBE0-D3(BJ)": 2.47, "r²SCAN-D4": 2.53, "B2GP-PLYP-D3(BJ)": 2.46, "CCSD(T)": 2.44}, {"member": "e⁻ + Si(NMe2)(OMe)3 → Si(NMe2)(OMe)2⁻ + OCH3 (X = OMe, methoxo)", "ωB97M-V": 3.9, "PBE0-D3(BJ)": 3.78, "r²SCAN-D4": 3.78, "B2GP-PLYP-D3(BJ)": 4.08}], "agreement": {"margin": 0.05, "all methods": {"on_each_member's_sign": {"agree": 5, "disagree": 0}, "on_each_pair's_order": {"agree": 10, "disagree": 0}}, "PBE0-D3(BJ) against ωB97M-V": {"on_each_member's_sign": {"agree": 5, "disagree": 0}, "on_each_pair's_order": {"agree": 10, "disagree": 0}, "mean_difference": -0.042, "mean_absolute_difference_as_percent_of_the_mean_size": 1.8, "mean_absolute_difference_in_changes_between_members_as_percent_of_their_mean_size": 5.6}, "r²SCAN-D4 against ωB97M-V": {"on_each_member's_sign": {"agree": 5, "disagree": 0}, "on_each_pair's_order": {"agree": 10, "disagree": 0}, "mean_difference": -0.014, "mean_absolute_difference_as_percent_of_the_mean_size": 3.2, "mean_absolute_difference_in_changes_between_members_as_percent_of_their_mean_size": 12.5}, "B2GP-PLYP-D3(BJ) against ωB97M-V": {"on_each_member's_sign": {"agree": 5, "disagree": 0}, "on_each_pair's_order": {"agree": 10, "disagree": 0}, "mean_difference": 0.086, "mean_absolute_difference_as_percent_of_the_mean_size": 2.6, "mean_absolute_difference_in_changes_between_members_as_percent_of_their_mean_size": 7.2}, "CCSD(T) against ωB97M-V": {"on_each_member's_sign": {"agree": 4, "disagree": 0}, "on_each_pair's_order": {"agree": 6, "disagree": 0}, "mean_difference": 0.04, "mean_absolute_difference_as_percent_of_the_mean_size": 2.1, "mean_absolute_difference_in_changes_between_members_as_percent_of_their_mean_size": 8.0}}}]}